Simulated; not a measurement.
{"formula": "Na3TmI6", "space_group": "C2", "property": "refractive index and optical absorption", "method": {"name": "r²SCAN+rVV10 by independent particles, moved to HSE06's gap, without excitons, local fields, phonons or spin–orbit coupling", "program": "our DFT code", "known_error": "We have no test with 4f electrons held in the core, and in our tests on 54 other crystals with direct gaps over 1.2 eV, it missed the refractive index measured below the gap by 3% on average."}, "notes": ["If p, d or f levels of I form a band edge, spin–orbit coupling mixes them, which can brighten a weak or forbidden transition, though not one that parity forbids, and can shrink the spread between polarisations. The 4f electrons of Tm are held in the core, so every transition from or to them is missing, and the real crystal can absorb light below these onsets.", "The onsets rest on HSE06's gap, which is too narrow in such halides, and leave out excitons, which lower a real edge and so take back part of that error. In our tests on five, that gap lay from 1.5 eV under the measured edge of absorption to 0.3 above it.", "Coordinates of k are in the reciprocal axes of the conventional cell.", "The remaining notes are on the crystal's structure and ground state.", "Tm is calculated as trivalent, with its 4f electrons held in the core, so their moment and levels are left out. Its PAW file is pslibrary's, regenerated with an added f projector that was set by agreement with VASP.", "Tm's empty 4f level may really lie below the conduction band, and narrow the gap.", "The gap in r²SCAN+rVV10 is usually too narrow, unless a real 4f level lies inside it.", "With spin–orbit coupling a gap in r²SCAN+rVV10 is usually too narrow, so it needn't be nearer the real one than the gap without.", "The ground state's values with spin–orbit coupling are our DFT code's without it, plus the changes that VASP finds in r²SCAN, since our DFT code can't add it with our PAW files that hold 4f electrons in the core."], "caution": "Some of these results are doubtful; see the notes after them.", "values": {"refractive_index_at_long_wavelengths": 1.92, "electronic_permittivity": 3.69, "refractive_index_at_589_nm": 1.98, "birefringence_at_long_wavelengths": 0.006, "birefringence_at_589_nm": 0.007, "abbe_number": 22, "onset_of_direct_absorption_at_1_per_μm_eV": 4.66, "onset_above_band_gap_eV": 0.22, "onset_of_direct_absorption_at_10_per_μm_eV": 4.8, "direct_absorption_at_589_nm_per_μm": 0, "efficiency_of_an_ideal_solar_cell_0.5_μm_thick_by_direct_absorption_percent": 0.0}, "structure": {"cell": {"a": 7.726, "b": 13.296, "c": 7.668, "beta": 110.12}, "sites": [["Na", "2a", 0, 0, 0], ["Na", "2a", 0, 0.3353, 0], ["Na", "2b", 0, 0.8394, 0.5], ["Tm", "2a", 0, 0.6672, 0], ["I", "4c", 0.242, 0.8249, 0.2457], ["I", "4c", 0.2341, 0.6673, 0.7596], ["I", "4c", 0.2413, 0.5098, 0.2455]], "relaxed_in": "r²SCAN+rVV10", "starting_structure": "a guess, made by putting other elements into another crystal's structure, and relaxing or resizing it with learned potentials"}, "ground_state": {"method": "r²SCAN+rVV10", "program": "our DFT code", "energy_above_hull_meV_per_atom": 11, "magnetic_order_without_4f_moments": "none"}, "notes_on_the_results": {"notes": ["Every transition is moved up by 0.60 eV, which makes the least direct gap 4.50 eV, as in HSE06. The band gap in HSE06 is 4.44 eV, and without phonons nothing is absorbed between the two.", "The transition across r²SCAN+rVV10's least direct gap, at the zone-boundary point k = (0, 1, 0), is weak: its Kane energy 2|p|²/m is 0.12 eV, as a mean over polarisations. The first transition at that point whose mean Kane energy is 1 eV or more lies 0.72 eV higher.", "Some polarisation reaches 1 per μm at 4.57 eV, and at 4.71 eV all of them do, a spread of 0.14 eV. The first polarisation lies at 43° from a and the last along b, 90° apart.", "Up to 11 eV, the mean ε₂, smoothed by 0.1 eV, has peaks of 5.0 at 5.4 eV and 7.0 at 7.7 eV.", "Spin–orbit coupling, which is left out, narrows the least direct gap by an estimated 0.18 eV, and may move the onsets by as much.", "The remaining notes are on the crystal's structure and ground state.", "The ground state's band edges weren't searched for again with spin–orbit coupling, so its gap with that may be too wide."]}, "run_times": {"this_property": ["Our DFT code, HSE06 single point with band energies (10 atoms, 20 k-points, bands at 4 k-points): 1.7 min on 16 vCPUs (Intel Xeon).", "Our DFT code, r²SCAN+rVV10 single point with independent-particle optics (10 atoms, 60 k-points, 138 bands, k·p interpolation between the k-points): 3.4 min on 4 vCPUs (Intel Xeon).", "Our DFT code, r²SCAN+rVV10 single point with independent-particle optics (10 atoms, 60 k-points, 1 k-point for the optics, 35 empty bands): 1.9 min on 4 vCPUs (Intel Xeon).", "Together these used 48 vCPU-minutes."]}}